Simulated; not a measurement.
{"material": "AlN with Zn on 12.5% of the cation sites and compensating vacancies on 4.17% of the N sites, stress-free", "series": ["AlN with 6 X on cation sites and 2 anion vacancies, in a cell of 48 formula units, stress-free: the element X changes", "AlN with 3n Zn on cation sites and n anion vacancies, in a cell of 48 formula units, stress-free: the number n changes", "Wurtzites with 6 Zn on cation sites and 2 anion vacancies, in a cell of 48 formula units, stress-free: the host changes"], "method": "Plane-wave PAW DFT in our DFT code, with static nuclei, in a neutral periodic cell of 48 formula units, Al42Zn6N46. Structures were searched with the learned potential PET-MAD, which also proposed the steps, and relaxed on r²SCAN+rVV10's forces at the k-point (¼, ¼, ¼). Values in r²SCAN, PBEsol and LDA are each relaxed again in that functional, on its own lattice, and HSE06's are single points on the r²SCAN+rVV10 structures. Energies, gaps and charges are taken on four k-points that include Γ, after a search for lower electronic states, which also tries spin in the main method, and in the others if the gap is narrow. A gap is between the last filled and the first empty level there, a defect's included. The smooth cutoff is centred at 570 eV, or 510 eV in HSE06. The cell's size and c/a are free, and it keeps its hexagonal shape. The cations are in one fixed quasi-random arrangement. Coordinations are Hoppe's effective ones, with their weighted bond lengths. The dopants' and vacancies' sites aren't searched again in the reversed state, so it can differ in energy. Uniform reversal is a climbing elastic band on which the columns of atoms along c are held in step. The atoms are otherwise free. A barrier is its top over the starting state. That top wasn't tested for a second unstable direction, so a lower way may lie beside it. The polarisation is half the charge that a reversal moves along c, by Berry phases. Those phases, and the images' and the reversed state's energies, are at (¼, ¼, ¼). The steepest slope is the field along c at which the band's own path would run downhill throughout. Nothing is relaxed in a field, so it only estimates the intrinsic coercive field. Real films switch by nuclei and moving walls, at lower fields. The free path holds no atoms, and its barrier depends on the cell's size. It was searched with PET-MAD, on which its way between the saddles rests. The other methods have only the saddle that is highest in the main one.", "known_errors": ["The checks against measurements give mean differences, for r²SCAN+rVV10 unless another method is named. Our marks were set beforehand. A value's is in brackets, and changes between compositions or stresses have to be within 50% of their size, with 80% going the right way.", "The polarisation, against the remanent one of AlScN, AlBN, AlYN, AlGdN, GaScN and ZnMgO films: 7% off on 15 values (mark 10%); the changes are 37% off; 6 of 6 go the right way. This met our marks.", "The steepest slope of a uniform reversal's energy against its polarisation, in stress-free cells, against alloy films' coercive fields: 4.0 times as large on 9 values (mark 50%). This missed our marks. In clamped AlScN it's 6 times. Films switch by nuclei and moving walls.", "That slope's relative changes, against those of coercive fields: the changes are 39% off; 12 of 14 go the right way. This met our marks.", "Barriers have no measured values. Other dopants weren't checked, nor the effects of vacancies.", "VASP's r²SCAN+rVV10 differs by 1% on 6 barriers (of 228 meV per formula unit on average).", "In undoped crystals, on 24 barriers (of 409 meV per formula unit on average), the differences from the RPA are 3% for r²SCAN+rVV10, 4% for r²SCAN, 8% for PBEsol, 4% for LDA and 2% for HSE06.", "The free path is searched twice, the second time harder, and the lower sound one is kept. ", "Our DFT code warns that the Berry phases' mesh is coarse, but 2×2×4 k-points changed 7 polarisations by 0.2% at most.", "Another quasi-random arrangement of the dopants changed 12 uniform barriers by 4% on average, and 19 meV per formula unit at most."], "starting_state": {"r²SCAN+rVV10": {"a_A": 3.131, "c_A": 5.016, "c_over_a": 1.602, "mean_u": 0.3839, "least_and_most_buckling_of_a_column_A": [0.13, 0.67], "volume_per_cation_site_A3": 21.29, "by_element": {"Al": {"coordination": 3.9, "bond_A": 1.886, "bader_charge_e": 2.5}, "Zn": {"coordination": 3.1, "bond_A": 1.96, "bader_charge_e": 1.01}, "N": {"coordination": 4.0, "bond_A": 1.892, "bader_charge_e": -2.41}}}, "gap_eV": {"r²SCAN+rVV10": 1.31, "HSE06": 2.06}}, "uniform_reversal": {"by the layered hexagonal structure": {"motion": "Each buckled layer flattens, and buckles the other way.", "barrier_meV_per_formula_unit": {"r²SCAN+rVV10": 204.8, "r²SCAN": 214.6, "PBEsol": 179.2, "LDA": 178.6, "HSE06": 207.5}, "polarisation_uC_per_cm2": {"r²SCAN+rVV10": 123.6, "r²SCAN": 123.4, "PBEsol": 122.7, "LDA": 124.8}, "steepest_slope_as_a_field_there_and_back_MV_per_cm": {"r²SCAN+rVV10": [30.1, 28.5], "r²SCAN": [30.9, 29.6], "PBEsol": [26.4, 24.8], "LDA": [26.9, 25.5]}, "reversed_state's_energy_meV_per_formula_unit": {"r²SCAN+rVV10": 21.2, "r²SCAN": 20.9, "PBEsol": 19.7, "LDA": 20.0}, "r²SCAN+rVV10": {"anions'_mean_travel_against_the_cations_A": 1.155, "effective_charge_of_an_anion_over_that_travel_e": -2.97, "images": {"charge_switched_uC_per_cm2": [0.0, 6.2, 16.3, 31.6, 61.4, 99.1, 128.0, 158.8, 190.1, 213.4, 229.5, 239.9, 247.1], "energy_meV_per_formula_unit": [0.0, 13.3, 52.7, 109.2, 175.4, 195.3, 196.7, 204.8, 183.3, 129.8, 72.7, 34.5, 21.2], "largest_force_left_eV_per_A": 0.07}}, "top": {"r²SCAN+rVV10": {"a_A": 3.289, "c_A": 4.288, "c_over_a": 1.304, "mean_u": 0.5274, "least_and_most_buckling_of_a_column_A": [-0.14, 0.2], "volume_per_cation_site_A3": 20.08, "by_element": {"Al": {"coordination": 4.2, "bond_A": 1.921, "bader_charge_e": 2.52}, "Zn": {"coordination": 3.6, "bond_A": 2.004, "bader_charge_e": 1.06}, "N": {"coordination": 4.3, "bond_A": 1.927, "bader_charge_e": -2.44}}}, "gap_eV": {"r²SCAN+rVV10": 0.54, "HSE06": 1.14}}}}, "lowest_free_path_found": {"search": "PET-MAD relaxed 10 paths, towards 1 reversed state. The one that was kept, by its r²SCAN+rVV10 top, began as the route by the layered hexagonal structure, taken by single columns. It has 19 high summits in PET-MAD, of which r²SCAN+rVV10 refined 1.", "barrier_meV_per_formula_unit": {"r²SCAN+rVV10": 78.5, "r²SCAN": 75.1, "PBEsol": 76.4, "LDA": 79.5, "HSE06": 74.8}, "r²SCAN+rVV10": {"barrier_eV_per_cell": 3.77, "barrier_over_the_lowest_uniform_one": 0.38, "columns_at_the_top": {"under a fifth of the way": 17, "on their way": 2, "over four fifths of the way": 5}}, "top": {"r²SCAN+rVV10": {"a_A": 3.14, "c_A": 5.081, "c_over_a": 1.618, "mean_u": 0.4397, "least_and_most_buckling_of_a_column_A": [-0.66, 0.7], "volume_per_cation_site_A3": 21.7, "by_element": {"Al": {"coordination": 3.9, "bond_A": 1.882, "bader_charge_e": 2.5}, "Zn": {"coordination": 3.1, "bond_A": 1.952, "bader_charge_e": 1.02}, "N": {"coordination": 3.9, "bond_A": 1.888, "bader_charge_e": -2.41}}}, "gap_eV": {"r²SCAN+rVV10": 1.31, "HSE06": 2.03}}}, "changes": {"from": "AlN, stress-free", "the barrier to uniform reversal by the layered hexagonal structure, in meV per formula unit": {"r²SCAN+rVV10": -21.4, "r²SCAN": -20.2, "PBEsol": -15.3, "LDA": -15.5, "HSE06": -16.1, "methods_agree_on_the_sign": "yes"}, "the barrier on the lowest free path found, in meV per formula unit": {"r²SCAN+rVV10": -16.5, "r²SCAN": -16.3, "PBEsol": -16.1, "LDA": -16.5, "HSE06": -17.2, "methods_agree_on_the_sign": "yes"}, "the polarisation that reverses by the layered hexagonal structure, in μC/cm²": {"r²SCAN+rVV10": -11.4, "r²SCAN": -11.3, "PBEsol": -11.1, "LDA": -11.2, "methods_agree_on_the_sign": "yes"}}, "r²SCAN+rVV10_structure_at_the_top_by_the_layered_hexagonal_structure": {"cell_A": [[9.866, 0.0, 0.0], [0.0, 11.393, 0.0], [0.0, 0.0, 8.576]], "fractional_positions": {"Al": "0.0012 0.9995 0.9649; 0.1684 0.2451 0.9593; 0.0008 0.1653 0.2127; 0.1668 0.4149 0.2047; 0.9988 0.0004 0.4625; 0.1656 0.2508 0.4682; 0.9951 0.1640 0.7145; 0.1390 0.4032 0.7228; 0.9961 0.5042 0.9697; 0.1665 0.7518 0.9552; 0.0070 0.6703 0.2114; 0.1670 0.9158 0.2177; 0.0036 0.5028 0.4587; 0.1648 0.7505 0.4720; 0.9964 0.6679 0.7162; 0.1654 0.9202 0.7091; 0.3331 0.9988 0.9690; 0.4988 0.2482 0.9649; 0.3296 0.1635 0.2173; 0.4802 0.4028 0.2234; 0.5034 0.2444 0.4599; 0.3313 0.1616 0.7078; 0.3387 0.5030 0.9973; 0.5026 0.7509 0.9680; 0.3300 0.6684 0.2175; 0.4979 0.9190 0.2163; 0.5014 0.7514 0.4589; 0.5012 0.9195 0.7109; 0.6659 0.9982 0.9623; 0.8317 0.2503 0.9725; 0.6658 0.1614 0.2085; 0.6691 0.9988 0.4649; 0.8319 0.2474 0.4548; 0.6682 0.1654 0.7176; 0.8341 0.4145 0.7112; 0.6668 0.5017 0.9428; 0.8349 0.7507 0.9722; 0.8359 0.9209 0.2112; 0.6739 0.5040 0.4879; 0.8387 0.7529 0.4552; 0.6710 0.6741 0.7104; 0.8337 0.9169 0.7164", "Zn": "0.3335 0.9982 0.4583; 0.5144 0.4063 0.6975; 0.3346 0.5007 0.4759; 0.3369 0.6850 0.7105; 0.8456 0.4109 0.2172; 0.6686 0.6814 0.2168", "N": "0.0015 0.0020 0.2276; 0.1646 0.2543 0.2289; 0.9986 0.1680 0.4789; 0.1629 0.4160 0.5045; 0.9981 0.0014 0.7311; 0.1626 0.2421 0.7300; 0.9999 0.1682 0.9797; 0.1744 0.4187 0.9549; 0.0153 0.5045 0.2245; 0.1690 0.7502 0.2322; 0.9989 0.6645 0.4811; 0.1570 0.9140 0.4779; 0.9902 0.5009 0.7364; 0.1555 0.7554 0.7274; 0.0016 0.6676 0.9783; 0.1645 0.9152 0.9813; 0.3314 0.0005 0.2140; 0.4991 0.2420 0.2259; 0.3329 0.1768 0.4763; 0.5201 0.4167 0.4446; 0.3331 0.9989 0.7411; 0.4968 0.2439 0.7306; 0.3326 0.1690 0.9816; 0.5078 0.4197 0.9984; 0.3269 0.4977 0.2129; 0.4884 0.7543 0.2265; 0.3352 0.6706 0.4786; 0.5100 0.9133 0.4783; 0.5150 0.7564 0.7340; 0.3337 0.6640 0.9773; 0.5024 0.9165 0.9812; 0.6676 0.9988 0.2287; 0.8315 0.2386 0.2263; 0.6681 0.1658 0.4820; 0.8340 0.4184 0.4745; 0.6686 0.0014 0.7298; 0.8326 0.2528 0.7327; 0.6656 0.1662 0.9759; 0.8269 0.4198 0.9841; 0.8483 0.7577 0.2268; 0.6710 0.6647 0.4731; 0.8344 0.9171 0.4808; 0.6725 0.5057 0.7271; 0.8335 0.7513 0.7329; 0.6689 0.6608 0.9846; 0.8333 0.9177 0.9781"}}, "run_times": ["one route's r²SCAN+rVV10 relaxations and elastic bands in our DFT code, with starts and steps from PET-MAD (94 atoms): 1,778 s on 8 vCPUs (Intel Xeon).", "a search for paths with PET-MAD, and its r²SCAN+rVV10 saddles in our DFT code, 2 runs (94 atoms): 3,847 to 7,113 s each on 16 vCPUs (Intel Xeon).", "r²SCAN+rVV10 single points in our DFT code, with a search for lower electronic states and Bader charges (94 atoms): 463 s on 8 vCPUs (AMD EPYC).", "the phases, bands and saddle relaxed again in r²SCAN, in our DFT code, with steps from PET-MAD (94 atoms): 821 s on 8 vCPUs (Intel Xeon).", "r²SCAN single points in our DFT code, with a search for lower electronic states (94 atoms): 815 s on 8 vCPUs (Intel Xeon).", "the phases, bands and saddle relaxed again in PBEsol, in our DFT code, with steps from PET-MAD (94 atoms): 617 s on 8 vCPUs (Intel Xeon).", "PBEsol single points in our DFT code, with a search for lower electronic states (94 atoms): 225 s on 8 vCPUs (AMD EPYC).", "the phases, bands and saddle relaxed again in LDA, in our DFT code, with steps from PET-MAD (94 atoms): 614 s on 8 vCPUs (Intel Xeon).", "LDA single points in our DFT code, with a search for lower electronic states (94 atoms): 190 s on 8 vCPUs (Intel Xeon).", "HSE06 single points in our DFT code, with a search for lower electronic states (94 atoms): 89 s on one H100.", "r²SCAN+rVV10 single points in our DFT code, with a search for lower electronic states and Berry phases (94 atoms): 232 s on 8 vCPUs (Intel Xeon).", "r²SCAN single points in our DFT code, with a search for lower electronic states and Berry phases (94 atoms): 161 s on 8 vCPUs (Intel Xeon).", "PBEsol single points in our DFT code, with a search for lower electronic states and Berry phases (94 atoms): 448 s on 8 vCPUs (Intel Xeon).", "LDA single points in our DFT code, with a search for lower electronic states and Berry phases (94 atoms): 144 s on 8 vCPUs (Intel Xeon)."]}